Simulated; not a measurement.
{"formula": "Sr2CuF6", "space_group": "Cmce", "property": "lattice thermal conductivity", "of": {"temperature_K": 300}, "method": {"name": "the phonons' Boltzmann equation with three-phonon, four-phonon and isotope scattering but none by spins, and wave-like tunnelling between branches, on forces from r²SCAN", "program": "The DFT code, phono3py 4.13 and FourPhonon 1.3, with our own scripts for the force constants", "known_error": "In our test of r²SCAN near 300 K on 7 crystals with such strongly damped phonons, it was typically a factor of 1.4 from the measured value, and mostly too low. None of those was a metal or a magnet, or held hydrogen."}, "notes": ["The conductivity is a mean over directions, for the perfect lattice as it is at 0 K, whether or not that survives to this temperature.", "The force constants were fitted to the forces in 78 randomly displaced supercells, with Born charges found by perturbation theory with PBEsol+U, on the crystal as relaxed in that, with a U of 7 eV on Cu.", "The forces are those of the ferromagnetic state that was calculated, at 0 K. Heat that the spins carry is left out, and so is their scattering of phonons. That scattering would lower the lattice's part, above all where the spins are disordered. In our test at 300 K, MnF₂, MnO and MnTe, and NiO and Fe₂O₃ with a U, came out at 0.7 to 1.4 times their measured conductivities, but Cr₂O₃ at 3.4 times.", "The strongest bonds set the cubic forces' share, which says little of a loosely held atom.", "The carriers' medians are weighted by the heat that each mode carries, and that of the free path needn't be the product of the other two. These medians follow whichever modes still carry the heat, so more scattering can raise them.", "Branches are counted from the lowest at each wavevector.", "The phonons' mesh has 486 wavevectors, and a listed mode's share of the heat is that of all its equivalent wavevectors together. The modes nearest Γ also stand for the longer waves that the mesh misses, so their shares, and those of the lowest frequencies, depend on the mesh. The four-phonon rates are sampled at random, so the lifetime and share of a mode that is scattered mostly that way can be far off.", "Tunnelling between branches is in the conductivity, and is left out of the shares of the heat and of the medians.", "The grains' walls are taken to scatter every phonon. The values by axis within one grain have the bulk crystal's tunnelling.", "An element's sites are numbered in the order in which the structure lists them.", "The heat capacity and the diffusivity too are the vibrations' alone.", "Wavevectors q are in the reciprocal axes of the conventional cell.", "The remaining notes are on the crystal's structure and ground state.", "r²SCAN can choose the wrong magnetic order, or give one to a crystal that really has none."], "caution": "Some of these results are doubtful; see the notes after them.", "structure": {"cell": {"a": 16.4, "b": 5.72, "c": 5.717}, "sites": [["Sr", "8d", 0.3384, 0, 0], ["Cu", "4a", 0, 0, 0], ["F", "8e", 0.25, 0.2567, 0.25], ["F", "16g", 0.0805, 0.1666, 0.167]], "relaxed_in": "r²SCAN", "starting_structure": "a measured one from the Crystallography Open Database"}, "values": {"conductivity_W_per_m_K": 2.5, "conductivity_by_axis_W_per_m_K": {"a": 2.4, "b": 2.6, "c": 2.5}, "isotopically_pure_conductivity_W_per_m_K": 2.5, "conductivity_in_100_nm_grains_W_per_m_K": 2.0, "conductivity_by_axis_within_one_100_nm_grain_W_per_m_K": {"a": 1.8, "b": 2.1, "c": 2.0}, "frequency_below_which_heat_is_carried_in_100_nm_grains_cm-1": {"50%": 76, "90%": 220}, "percent_of_heat_by_the_lowest_three_branches_in_100_nm_grains": 41, "lattice_thermal_diffusivity_mm2_per_s": 1.0, "isochoric_heat_capacity_MJ_per_m3_K": 2.46, "heat_carriers": {"median_free_path_nm": 14, "median_speed_km_per_s": 2.4, "median_lifetime_ps": 4.8, "percent_of_heat_capacity_that_carries_half_the_heat": 0.84}, "frequency_below_which_heat_is_carried_cm-1": {"50%": 60, "90%": 183}, "percent_of_heat_by_frequency_cm-1": {"0 to 25": 13, "25 to 50": 31, "50 to 75": 15, "75 to 100": 16, "100 to 125": 6, "125 to 150": 5, "150 to 175": 3, "175 to 200": 2, "200 to 225": 2, "225 to 250": 2, "over 250": 5}, "percent_of_heat_by_branch": {"1": 17, "2": 22, "3": 14, "4": 3, "5": 9, "6": 4, "7 to 54": 30}, "modes_that_carry_the_most_heat": [{"branch": 3, "at": "q = (1/3, 0, 0)", "equivalent_wavevectors": 2, "frequency_cm-1": 38, "speed_km_per_s": 5.5, "lifetime_ps": 20, "percent_of_heat": 3.7}, {"branch": 2, "at": "q = (1/3, 1/9, 1/9)", "equivalent_wavevectors": 8, "frequency_cm-1": 31, "speed_km_per_s": 2.6, "lifetime_ps": 31, "percent_of_heat": 3.7}, {"branch": 1, "at": "q = (1/3, 1/9, 0)", "equivalent_wavevectors": 4, "frequency_cm-1": 26, "speed_km_per_s": 2.7, "lifetime_ps": 50, "percent_of_heat": 3.5}, {"branch": 1, "at": "q = (1/3, 0, 1/9)", "equivalent_wavevectors": 4, "frequency_cm-1": 25, "speed_km_per_s": 2.7, "lifetime_ps": 42, "percent_of_heat": 2.9}, {"branch": 1, "at": "q = (0, 1/9, 1/9)", "equivalent_wavevectors": 4, "frequency_cm-1": 23, "speed_km_per_s": 2.4, "lifetime_ps": 41, "percent_of_heat": 2.4}, {"branch": 3, "at": "q = (0, 0, 1/9)", "equivalent_wavevectors": 2, "frequency_cm-1": 32, "speed_km_per_s": 4.8, "lifetime_ps": 18, "percent_of_heat": 2.3}, {"branch": 2, "at": "q = (0, 1/9, 0)", "equivalent_wavevectors": 2, "frequency_cm-1": 18, "speed_km_per_s": 2.8, "lifetime_ps": 52, "percent_of_heat": 2.2}, {"branch": 2, "at": "q = (0, 0, 1/9)", "equivalent_wavevectors": 2, "frequency_cm-1": 18, "speed_km_per_s": 2.8, "lifetime_ps": 49, "percent_of_heat": 2.1}], "heat_capacity_weighted_anharmonic_linewidth_percent_of_frequency": 5.0, "cubic_forces_at_classical_thermal_displacements_percent_of_harmonic": 22, "four_phonon_percent_of_heat_carrying_phonons_scattering": 20, "tunnelling_percent_of_conductivity": 17}, "ground_state": {"method": "r²SCAN", "program": "dft", "energy_above_hull_meV_per_atom": 2, "magnetic_order": "ferromagnetic", "kind_of_order_is_decided_in_this_method": false}, "notes_on_the_results": {"notes": ["The conductivity would be 39% higher without four-phonon scattering, and unchanged in the relaxation-time approximation.", "Our own correction for the longest sound waves, which phono3py's mesh samples poorly, gives 11% of the conductivity.", "Tunnelling isn't calculated again for the mean values without four-phonon scattering, with one isotope of each element and in grains, but is held at 0.43 W/(m K).", "By the fitted force constants, the lowest optical mode at Γ is 41 cm⁻¹, with 91% of its kinetic energy on F (90% on F2); and the lowest mode of the waves that double the cell, at the zone-boundary point q = (1, 0, 0), is 34 cm⁻¹, with 67% of its kinetic energy on F (60% on F2) and 33% on Sr. Under 40 cm⁻¹ the fit can be off by tens of cm⁻¹, and can hide a weak instability.", "At 300 K its phonons are strongly damped. Heat then also shifts their frequencies, which is left out, and can change the value by a third or more.", "A separate calculation of its harmonic spectrum, by frozen waves, found no imaginary mode at its own wavevectors.", "The remaining notes are on the crystal's structure and ground state.", "Learned potentials relaxed some other structures of this formula and put them higher, and DFT didn't calculate them, so one may still be lower.", "The magnetic order is undecided, since the lowest states are too close to rank with confidence.", "Without a U, the gap in r²SCAN of a compound with moments on an open d shell can be several times too narrow."]}, "run_times": {"this_property": ["Drawing of randomly displaced supercells: 2 s on 4 vCPUs (Intel Xeon).", "r²SCAN single point, 82 runs (spin-polarised): from 9 s (54 atoms, 3 k-points) to 56 s (90 atoms, 6 k-points) on 16 vCPUs (AMD EPYC), summing to 37 min.", "PBEsol+U single point, 5 runs (18 atoms, spin-polarised): from 9 s (24 k-points, light settings) to 27 s (160 k-points) on 4 vCPUs (AMD EPYC), summing to 71 s.", "PBEsol+U search for the lowest filling of the orbitals, 2 runs (18 atoms, 15 k-points, spin-polarised, light settings): 7 to 44 s each on 4 vCPUs (AMD EPYC).", "PBEsol+U relaxation (18 atoms, 36 k-points, spin-polarised, 5 steps): 7 s on 16 vCPUs (AMD EPYC).", "PBEsol+U single point with band energies, 2 runs (18 atoms, 160 k-points, spin-polarised): 18 s (bands at 24 k-points) and 20 s (bands at 64 k-points) on 16 vCPUs.", "PBEsol+U DFPT permittivity and Born charges with their ground state (18 atoms, 36 k-points, spin-polarised): 2.1 min on 16 vCPUs (AMD EPYC).", "phono3py and FourPhonon, phonon Boltzmann transport with three-phonon scattering and randomly sampled four-phonon processes, after a fit of force constants to given forces (18 atoms, 486 three-phonon q-points): 5.4 min on 16 vCPUs (AMD EPYC).", "Together these used 12 vCPU-hours."]}}